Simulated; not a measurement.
{"formula": "PtN2S2", "space_group": "C2/m", "property": "point defect", "of": {"defect": "P on N's site"}, "method": {"name": "r²SCAN+rVV10 supercell at one k-point, searched from several starting structures in PBEsol, corrected for its size, and set against HSE06's band edges", "program": "VASP 6.6.1, with our DFT code for the band edges and the permittivity, and pydefect 0.10.1 for the correction"}, "notes": ["Charges from +2 to −2 were calculated, in a supercell of 60 atoms whose images lie 10.6 Å apart. There, at one mean-value k-point, away from Γ, VASP relaxed 16 defect structures with PBEsol, and then, with r²SCAN+rVV10, the best at each charge that the defect held. A relaxation stops, often at its first step in the second functional, once it is predicted to gain under 4 meV more in the first or 8 meV in the second, and that gain is counted. One that runs out of steps may have up to 50 meV left. The size correction (after Kumagai and Oba) uses a static permittivity of 2.9 to 9.4 by axis.", "The remaining notes are on the crystal's structure and ground state.", "The gap in r²SCAN+rVV10 is typically 20 to 30% too narrow, by our tests."], "caution": "Some of these results are doubtful; see the notes after them.", "structure": {"cell": {"a": 6.117, "b": 3.528, "c": 9.237, "beta": 95.18}, "sites": [["Pt", "2a", 0, 0, 0], ["N", "4i", 0.0416, 0, 0.45], ["S", "4i", 0.3149, 0, 0.8651]], "relaxed_in": "r²SCAN+rVV10", "starting_structure": "a calculated one from the Alexandria database"}, "values": {"host_band_gap_eV": 2.67, "stable_charges": [0], "transition_levels": [], "formation_energy_with_fermi_level_at_valence_band_top_eV": {"+2": 3.9, "+1": 3.32, "0": 3.15}, "formation_energy_with_fermi_level_in_mid_gap_eV": 3.15, "growth_for_these_energies": {"chemical_potentials_from_elements_at_0_K_eV": {"P": -1.24, "N": 0.0}, "in_equilibrium_with": ["solid P₃N₅ from the Materials Project"]}}, "ground_state": {"method": "r²SCAN+rVV10", "program": "our DFT code", "energy_above_hull_meV_per_atom": 20, "magnetic_order": "none"}, "notes_on_the_results": {"notes": ["Aligned by the mean electrostatic potential, HSE06's valence-band top lies 0.37 eV below r²SCAN+rVV10's, and its conduction-band bottom 0.32 eV above r²SCAN+rVV10's, whose gap is 1.97 eV with the supercell's settings. These values leave out spin–orbit coupling, which narrows the ground state's gap by 0.05 eV. Unless it is said below, a deep level stays put while those edges move, so its depth changes by that edge's shift.", "The defect is neutral at every Fermi level, with no level in the gap. No positive state was found to be stable in the gap (though the crossing (+1/0) lies only 0.18 eV inside the valence band).", "At a charge of 0, it has 1 N at 1.48 Å, where N had 1 N at 1.09 Å.", "At a charge of +2 it or the atoms near it can rearrange, but the best such structure that was found misses being stable by 0.75 eV where it comes nearest: it has 1 N at 1.48 Å, where N had 1 N at 1.09 Å, and lies 0.6 Å off the site.", "By these energies the crystal can't form from N₂ at 1000 K and 1 bar (−1.03 eV for N), so, of the growths that its competing phases allow, the one that needs the least of that gas is taken, whether or not it is the best. These energies put the crystal 2 meV per atom above its competing phases of other formulas, which is within the functional's error, so it is taken as level with them, which narrows the chemical potentials' range or fixes them.", "At a charge of +1, where it isn't stable, the last carriers may be the band's own, which only so small a cell holds near the defect. An electron that might trap itself beside it wasn't sought. Only the nearest neighbours are listed, so longer bonds may be left out. In such a compound of Pt, HSE06's gap may be too wide as well as too narrow, and the levels' depths err with it. The edges' error also passes into the formation energies of charged states, and of those with a shallow or localised carrier."], "on_the_method": {"known_error": "This sort of defect wasn't checked systematically, but donors' levels deeper than 0.1 eV were 0.4 eV from measured ones on average, and anion vacancies' 0.6 eV; formation energies were 0.5 eV off for Schottky and Frenkel pairs, nearly all in halides, and a like calculation of neutral oxygen vacancies was 0.8 eV off."}}, "run_times": {"this_property": ["Our DFT code, r²SCAN single point, 2 runs (5 atoms): 5 s (98 k-points) and 11 s (384 k-points) on 4 vCPUs (AMD EPYC).", "Our DFT code, r²SCAN single point with band energies, 3 runs (5 atoms, 98 k-points): from 5 s (bands at 15 k-points) to 8 s (bands at 165 k-points) on 4 vCPUs (AMD EPYC), summing to 19 s.", "Our DFT code, HSE06 single point with band energies (5 atoms, 98 k-points, bands at 10 k-points): 47 s on 16 vCPUs (AMD EPYC).", "Our DFT code, r²SCAN single point with band energies (5 atoms, 192 k-points, bands at 4 k-points): 6 s on 4 vCPUs (AMD EPYC).", "Our DFT code, r²SCAN DFPT Γ-point phonons, permittivity and Born charges with their ground state (5 atoms, 192 k-points, further k-points of its own for the field's response): 28 s on 16 vCPUs (AMD EPYC).", "pydefect, finite-size charge corrections, 15 runs: 2 to 3 s each on 4 vCPUs, summing to 36 s.", "Its runs, timed or not, include those on the perfect crystal, and any on an element, but not those behind its hull of competing phases."]}}